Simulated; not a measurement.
{"material": "RhO₂ on c-BN(110)", "family": "contacts to nitride semiconductors", "design": {"semiconductor": "c-BN", "face": "(110)", "contact": "RhO2"}, "name": "RhO₂ on c-BN(110)", "semiconductor": "c-BN", "semiconductor_face": "(110)", "contact": "RhO2", "contact_structure": "relaxed from COD 1538934", "contact_space_group": "P4_2/mnm", "spin": "none, so any magnetic order is left out", "terminating_element": null, "segregated_element": null, "method": "Periodic cells of alternating semiconductor and contact, each with two interfaces and its own orientation of the contact, which takes the strain. The learned potential PET-MAD chose each cell's endings and arrangement. Our DFT code then relaxed all but the semiconductor's middle in r²SCAN (PAW, 480 eV). A barrier joins r²SCAN's Fermi level to the bulk's HSE06 band edges through the electrostatic potential in that middle, with spin–orbit coupling in the valence edge. It and the interface energy are means of the cell's two interfaces. The interface energy is against the bulk semiconductor and the strained contact, whose strain energy is the learned potential's, at the chemical potentials given, which are in the middle of any range that is left free, and against the pure element for any added atoms. That with no reservoir has each cell at the potentials that favour it least, of those that the two crystals allow. A relaxation has settled once its forces are under 0.12 eV/Å and the next step promises under 0.03 eV, or once they are under 0.35 eV/Å and two steps have gained under 0.03 eV.", "check_against_measurements": {"summary": "This method failed its comparison with measurements on such contacts. Against published electron barriers of 13 contacts on GaN and AlN, it was 1.16 eV off (root mean square), though studies of n-type and p-type layers differ by more than that among themselves. Within one study, the difference between two contacts was 1.00 eV off, which is worse than the 0.42 eV of predicting none. AlGaN₂, BN, most compounds and interface energies are unchecked. That comparison came before the search was made to favour stoichiometric faces, and a rerun of most of its cases was still worse than predicting none. The calculated gaps of GaN and AlN are 3.15 and 5.61 eV, against a measured 3.43 (Liu et al., MRS Proceedings) and 6.02 (Physical Review B 82, 075208, 2010). So these values are this method's, and aren't known to be a real contact's.", "properties": {}}, "notes": ["every interface is clean and at 0 K; the search lets the outer 3 to 4 Å of each crystal mix, which for a reactive metal can take up most or all of the contact, as that may be only 11 Å thick", "the search is short and can miss the lowest arrangement, and the barriers have no image lowering or band bending", "the k-mesh is shifted to leave out the zone's centre, so states at a band's very edge aren't sampled; a negative barrier means that the Fermi level lies in the band, and its size is rough", "VASP supplied the band edges' small steps from the k-mesh to the true extrema, and the spin–orbit shift", "in choosing the cells, any more or less N than a stoichiometric face has was priced at whichever end of the semiconductor's range of chemical potentials favours it least"], "caution": "Some of these results are doubtful; see the notes after them.", "electron_barrier_eV": 4.53, "hole_barrier_eV": 1.26, "hse06_band_gap_eV": 5.78, "interface_energy_J_per_m2": -1.08, "interface_energy_with_no_reservoir_J_per_m2": 1.68, "values_are": "means over the cells", "cells_without_a_result": 0, "barrier_standard_error_eV": 0.27, "barrier_standard_error_is": "from the 0.27 eV by which such a contact's cells usually scatter", "chemical_potentials_against_the_elements_eV": {"B": -1.32, "N": -1.32, "Rh": -1.43, "O": -0.71}, "cells": [{"contact_face": "(100)", "contact_strains_percent": [1.4, -1.4], "area_angstrom2": 27.7, "formula": "B42N38O26Rh10", "electron_barrier_eV": 4.53, "hole_barrier_eV": 1.26, "interface_energy_J_per_m2": -1.08, "rough_electron_barriers_at_the_semiconductors_upper_and_lower_faces_from_the_field_in_its_middle_eV": [4.37, 4.68], "k_mesh": [6, 4, 1], "largest_force_eV_per_angstrom": 0.296, "relaxation_settled": true, "thickest_mixed_layer_angstrom": 2.4, "contact_atoms": 36, "contact_atoms_over_3.6_angstrom_from_the_semiconductors": 16, "structure_from_the_learned_potential": {"lattice_angstrom": [[2.555, 3.613, 0.0], [-5.11, 3.613, 0.0], [-1.709, -1.334, 30.903]], "species": ["O", "O", "O", "O", "Rh", "Rh", "O", "O", "B", "B", "O", "O", "O", "B", "B", "N", "B", "N", "N", "B", "B", "B", "N", "N", "N", "B", "B", "B", "N", "N", "N", "N", "N", "N", "B", "B", "B", "N", "N", "N", "B", "B", "B", "N", "N", "N", "B", "B", "B", "N", "N", "N", "B", "B", "B", "N", "N", "N", "B", "B", "B", "N", "N", "N", "B", "B", "B", "N", "N", "B", "N", "B", "B", "N", "N", "B", "N", "B", "B", "N", "N", "B", "B", "B", "N", "B", "N", "O", "N", "B", "B", "O", "O", "O", "B", "O", "Rh", "Rh", "O", "O", "O", "O", "Rh", "Rh", "O", "O", "O", "O", "Rh", "Rh", "O", "O", "O", "O", "Rh", "Rh"], "cartesian_positions_angstrom": [[0.455, 4.82, -11.904], [-2.107, 6.533, -11.764], [0.441, 1.974, -11.694], [-2.092, 3.822, -11.683], [-1.158, 2.4, -10.696], [-3.727, 4.221, -10.665], [0.108, 3.112, -9.549], [-2.713, 2.964, -9.513], [0.033, 3.755, -8.302], [-2.597, 3.692, -8.266], [-3.69, 4.614, -8.275], [-1.398, 1.005, -8.217], [-1.299, 4.509, -8.174], [1.313, 1.875, -7.114], [-1.281, 1.825, -7.074], [0.006, 2.724, -7.048], [-1.308, 5.474, -7.026], [-2.574, 2.737, -7.007], [-2.549, 6.262, -6.9], [0.002, 0.008, -5.789], [0.012, 3.614, -5.764], [-2.562, 3.629, -5.748], [-1.28, 0.913, -5.742], [-3.837, 4.516, -5.748], [-1.266, 4.506, -5.716], [-1.275, 1.811, -4.484], [1.281, 1.804, -4.49], [-1.278, 5.422, -4.471], [0.006, 2.711, -4.467], [-2.558, 2.714, -4.462], [-2.557, 6.323, -4.443], [-1.278, 4.517, -3.194], [-3.832, 4.517, -3.194], [-1.278, 0.903, -3.194], [-2.555, 3.613, -3.194], [-5.11, 3.613, -3.194], [0.0, 3.613, -3.194], [-2.555, 2.71, -1.916], [-2.555, 6.323, -1.916], [0.0, 2.71, -1.916], [-1.278, 5.42, -1.916], [1.278, 1.807, -1.916], [-1.278, 1.807, -1.916], [-1.278, 4.517, -0.639], [-3.832, 4.517, -0.639], [-1.278, 0.903, -0.639], [-2.555, 3.613, -0.639], [0.0, 0.0, -0.639], [0.0, 3.613, -0.639], [-2.555, 2.71, 0.639], [-2.555, 6.323, 0.639], [0.0, 2.71, 0.639], [-1.278, 5.42, 0.639], [-3.832, 5.42, 0.639], [-1.278, 1.807, 0.639], [-1.278, 4.517, 1.916], [-3.832, 4.517, 1.916], [-1.278, 0.903, 1.916], [-2.555, 3.613, 1.916], [-5.11, 3.613, 1.916], [0.0, 3.613, 1.916], [-2.555, 2.71, 3.194], [-2.555, 6.323, 3.194], [0.0, 2.71, 3.194], [-1.278, 5.42, 3.194], [1.278, 1.807, 3.194], [-1.278, 1.807, 3.194], [-1.275, 0.904, 4.463], [-1.275, 4.516, 4.463], [0.004, 3.613, 4.462], [-3.838, 4.513, 4.482], [-0.002, -0.006, 4.477], [-2.555, 3.616, 4.475], [0.003, 2.714, 5.714], [-2.56, 2.71, 5.729], [-1.276, 1.82, 5.721], [-2.559, 6.327, 5.751], [-1.281, 5.418, 5.755], [1.276, 1.803, 5.779], [-1.295, 4.511, 7.006], [-1.265, 0.899, 7.022], [-0.009, 3.645, 7.018], [0.019, 0.017, 7.047], [-2.57, 3.623, 7.075], [-3.832, 4.519, 7.101], [-1.268, 2.022, 8.063], [-0.016, 2.724, 8.168], [-2.552, 6.321, 8.206], [-2.552, 2.642, 8.212], [-1.188, 5.376, 8.355], [1.248, 1.997, 8.378], [-1.238, 4.511, 9.463], [-3.877, 5.308, 9.837], [-1.037, 1.104, 10.328], [0.05, 1.874, 10.569], [-3.56, 3.011, 10.73], [-0.44, 4.891, 11.163], [-2.832, 6.534, 11.258], [0.187, 2.765, 11.644], [-2.188, 4.856, 12.012], [-2.233, 2.034, 12.791], [-4.806, 3.863, 12.819], [-0.422, 1.931, 13.535], [-2.924, 3.782, 13.532], [-3.684, 5.455, 14.32], [-1.107, 3.634, 14.316], [-1.106, 0.96, 15.04], [-3.678, 2.733, 14.98], [-2.926, 6.507, 15.793], [-0.378, 4.693, 15.792], [0.41, 3.089, 16.679], [-2.156, 4.899, 16.661], [-4.681, 4.02, 17.151], [-2.131, 2.195, 17.141], [-0.398, 1.943, 18.056], [-2.935, 3.759, 18.046]]}, "structure_relaxed_in_r2scan": {"lattice_angstrom": [[2.555, 3.613, 0.0], [-5.11, 3.613, 0.0], [-1.707, -1.385, 30.949]], "species": ["O", "O", "O", "O", "Rh", "Rh", "O", "O", "B", "B", "O", "O", "O", "B", "B", "N", "B", "N", "N", "B", "B", "B", "N", "N", "N", "B", "B", "B", "N", "N", "N", "N", "N", "N", "B", "B", "B", "N", "N", "N", "B", "B", "B", "N", "N", "N", "B", "B", "B", "N", "N", "N", "B", "B", "B", "N", "N", "N", "B", "B", "B", "N", "N", "N", "B", "B", "B", "N", "N", "B", "N", "B", "B", "N", "N", "B", "N", "B", "B", "N", "N", "B", "B", "B", "N", "B", "N", "O", "N", "B", "B", "O", "O", "O", "B", "O", "Rh", "Rh", "O", "O", "O", "O", "Rh", "Rh", "O", "O", "O", "O", "Rh", "Rh", "O", "O", "O", "O", "Rh", "Rh"], "cartesian_positions_angstrom": [[0.452, 4.885, -11.973], [-2.121, 6.596, -11.804], [0.45, 2.051, -11.77], [-2.12, 3.886, -11.765], [-1.169, 2.489, -10.769], [-3.731, 4.282, -10.725], [0.082, 3.038, -9.531], [-2.722, 2.99, -9.564], [0.025, 3.712, -8.289], [-2.606, 3.686, -8.286], [-3.709, 4.593, -8.264], [-1.409, 0.962, -8.214], [-1.297, 4.5, -8.2], [1.286, 1.836, -7.112], [-1.301, 1.802, -7.075], [-0.008, 2.694, -7.064], [-1.292, 5.448, -7.037], [-2.581, 2.73, -7.034], [-2.558, 6.237, -6.886], [-0.013, 0.014, -5.782], [0.002, 3.6, -5.768], [-2.567, 3.612, -5.747], [-1.289, 0.908, -5.749], [-3.834, 4.516, -5.744], [-1.278, 4.507, -5.733], [-1.276, 1.802, -4.478], [1.275, 1.804, -4.484], [-1.279, 5.414, -4.472], [0.002, 2.706, -4.472], [-2.557, 2.702, -4.463], [-2.553, 6.318, -4.452], [-1.278, 4.517, -3.194], [-3.832, 4.517, -3.194], [-1.278, 0.903, -3.194], [-2.555, 3.613, -3.194], [-5.11, 3.613, -3.194], [0.0, 3.613, -3.194], [-2.555, 2.71, -1.916], [-2.555, 6.323, -1.916], [0.0, 2.71, -1.916], [-1.278, 5.42, -1.916], [1.278, 1.807, -1.916], [-1.278, 1.807, -1.916], [-1.278, 4.517, -0.639], [-3.832, 4.517, -0.639], [-1.278, 0.903, -0.639], [-2.555, 3.613, -0.639], [0.0, 0.0, -0.639], [0.0, 3.613, -0.639], [-2.555, 2.71, 0.639], [-2.555, 6.323, 0.639], [0.0, 2.71, 0.639], [-1.278, 5.42, 0.639], [-3.832, 5.42, 0.639], [-1.278, 1.807, 0.639], [-1.278, 4.517, 1.916], [-3.832, 4.517, 1.916], [-1.278, 0.903, 1.916], [-2.555, 3.613, 1.916], [-5.11, 3.613, 1.916], [0.0, 3.613, 1.916], [-2.555, 2.71, 3.194], [-2.555, 6.323, 3.194], [0.0, 2.71, 3.194], [-1.278, 5.42, 3.194], [1.278, 1.807, 3.194], [-1.278, 1.807, 3.194], [-1.274, 0.904, 4.472], [-1.276, 4.517, 4.468], [0.002, 3.613, 4.461], [-3.832, 4.515, 4.488], [0.002, -0.005, 4.476], [-2.554, 3.614, 4.474], [0.008, 2.71, 5.722], [-2.555, 2.706, 5.738], [-1.272, 1.814, 5.73], [-2.548, 6.322, 5.754], [-1.276, 5.413, 5.756], [1.283, 1.806, 5.777], [-1.292, 4.508, 7.019], [-1.262, 0.873, 7.045], [-0.015, 3.629, 7.015], [0.023, -0.008, 7.046], [-2.564, 3.611, 7.072], [-3.83, 4.501, 7.11], [-1.276, 1.98, 8.079], [-0.023, 2.684, 8.166], [-2.547, 6.293, 8.217], [-2.549, 2.636, 8.239], [-1.198, 5.36, 8.347], [1.256, 1.957, 8.373], [-1.216, 4.479, 9.457], [-3.883, 5.305, 9.855], [-1.049, 1.132, 10.333], [0.046, 1.893, 10.572], [-3.556, 3.018, 10.735], [-0.455, 4.894, 11.173], [-2.838, 6.552, 11.254], [0.184, 2.797, 11.646], [-2.181, 4.889, 12.035], [-2.222, 2.061, 12.777], [-4.782, 3.925, 12.771], [-0.421, 1.952, 13.534], [-2.937, 3.788, 13.53], [-3.698, 5.448, 14.33], [-1.145, 3.609, 14.338], [-1.128, 0.935, 14.992], [-3.7, 2.709, 14.945], [-2.925, 6.517, 15.778], [-0.378, 4.697, 15.774], [0.417, 3.103, 16.665], [-2.147, 4.918, 16.654], [-4.672, 4.047, 17.121], [-2.13, 2.222, 17.101], [-0.4, 1.958, 18.03], [-2.94, 3.783, 18.032]]}}], "notes_on_the_results": {"notes": ["in cell 1 one or more of the contact's atoms have at least four N neighbours, as in their nitride, which the mixed layer's thickness can miss; the barrier is that of this reacted interface", "in its cell the two crystals have mixed, so the interface isn't abrupt: the barrier there is that of the mixed layer found, and not of the contact's own crystal and face, and the interface energy includes the heat of that reaction, as far as this thin cell and short search let it go", "the search could add or remove atoms at the chemical potentials given, as if from a reservoir, and the interface energy includes what that gained; had the two crystals been their only source, with pure elements left over, the same cells would give 1.68 J/m², or less if those elements reacted in turn"]}, "run_times": ["structure search with the learned potential PET-MAD (116 atoms): 788 s on 16 vCPUs (AMD EPYC).", "r²SCAN relaxation in our DFT code (116 atoms): 96 s on 16 vCPUs (AMD EPYC).", "r²SCAN single point in our DFT code (116 atoms): 133 s on 16 vCPUs (AMD EPYC)."]}